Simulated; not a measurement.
{"formula": "YPt2Ga2", "space_group": "I4/mmm", "property": "plasma frequency and Fermi velocity", "method": {"name": "r²SCAN", "program": "The DFT code and BoltzTraP2 26.3.1", "known_error": "In our tests on 28 metals, its plasma frequencies missed the measured ones by 13% in the median and were mostly too high, most of all in the magnets Fe and FeSn, at 1.7 and 2.6 times the measured."}, "notes": ["BoltzTraP2 interpolated the bands from 210 irreducible k-points. The sums over the Fermi surface are at 300 K, without spin–orbit coupling. The plasma frequency is Drude's, unscreened. All electrons are taken to have one mean free path λ, which isn't calculated. Correlations that make electrons heavier are left out."], "caution": "The crystal's structure or ground state is in some doubt; see the notes after the results.", "values": {"plasma_frequency_eV": 6.21, "rms_fermi_velocity_1e5_m_per_s": 7.46, "resistivity_times_mean_free_path_1e-16_ohm_m2": 9.97, "lowest_plasma_frequency_eV": 5.23, "highest_plasma_frequency_eV": 6.64, "resistivity_times_mean_free_path_along_best_axis_1e-16_ohm_m2": 8.43, "resistivity_times_mean_free_path_along_worst_axis_1e-16_ohm_m2": 15.7}, "structure": {"cell": {"a": 3.999, "c": 11.622}, "sites": [["Y", "2a", 0, 0, 0], ["Pt", "4e", 0, 0, 0.385], ["Ga", "4d", 0, 0.5, 0.25]], "relaxed_in": "r²SCAN", "starting_structure": "a calculated one from the Alexandria database"}, "ground_state": {"method": "r²SCAN", "program": "dft", "energy_above_hull_meV_per_atom": 55, "magnetic_order": "none"}, "notes_on_the_results": {"notes": ["The plasma frequency is 6.64 eV in the ab plane and 5.23 along c, with a root mean square of 6.21. On their own k-mesh, these sums have 0.49 states per eV and atom at the Fermi level.", "The resistivity times λ is 8.43 × 10⁻¹⁶ Ω m² in the ab plane and 15.7 along c, with a harmonic mean of 9.97.", "The remaining notes are on the crystal's structure and ground state.", "Another structure of this formula, one from Alexandria in space group P4/nmm, lies 49 meV per atom below the crystal."]}, "run_times": {"this_property": ["r²SCAN single point with band energies, 3 runs (5 atoms, 512 k-points): from 5 s (bands at 87 k-points) to 16 s (bands at 210 k-points) on 4 vCPUs (AMD EPYC), summing to 30 s.", "BoltzTraP2, band interpolation and Boltzmann transport, 2 runs (5 atoms, 5 bands): 9 s (210 irreducible k-points) and 10 s (87 irreducible k-points) on 4 vCPUs (AMD EPYC).", "Together these used 3.3 vCPU-minutes."]}}